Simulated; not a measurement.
{"formula": "NdBO3", "space_group": "P-1", "property": "band gap", "method": {"name": "HSE06, without phonons or spin–orbit coupling", "program": "our DFT code"}, "notes": ["Real 4f levels can lie within the gap, and absorb light below it.", "Coordinates of k are in the reciprocal axes of the conventional cell.", "The remaining notes are on the crystal's structure and ground state.", "A real form can lie above another if it is made at high pressure or temperature. DFT can also misrank two forms, as r²SCAN puts rutile above anatase, and hcp Co above bcc.", "Nd is calculated as trivalent, with its 4f electrons held in the core, so their moment and levels are left out. Its PAW file is pslibrary's, regenerated with an added f projector that was set by agreement with VASP."], "values": {"band_gap_eV": 6.79, "gap_type": "indirect", "valence_top_at": "Γ", "conduction_bottom_at": "zone-boundary point k = (0.5, −0.5, 0)", "least_direct_gap_eV": 6.97, "least_direct_gap_at": "Γ"}, "structure": {"cell": {"a": 6.313, "b": 6.576, "c": 6.576, "alpha": 93.77, "beta": 107.98, "gamma": 107.18}, "sites": [["Nd", "2i", 0.0627, 0.3475, 0.2711], ["Nd", "2i", 0.4365, 0.215, 0.8093], ["B", "2i", 0.0233, 0.7864, 0.2423], ["B", "2i", 0.4954, 0.2742, 0.2745], ["O", "2i", 0.0265, 0.0268, 0.767], ["O", "2i", 0.0877, 0.3601, 0.6469], ["O", "2i", 0.1481, 0.7171, 0.1301], ["O", "2i", 0.3753, 0.8308, 0.799], ["O", "2i", 0.3794, 0.3843, 0.1284], ["O", "2i", 0.4629, 0.2705, 0.4684]], "relaxed_in": "r²SCAN", "starting_structure": "a measured one from the Crystallography Open Database"}, "ground_state": {"method": "r²SCAN", "program": "our DFT code", "energy_above_hull_meV_per_atom": 6, "band_gap_eV": 5.64, "magnetic_order_without_4f_moments": "none"}, "notes_on_the_results": {"notes": ["The remaining notes are on the crystal's structure and ground state.", "The crystal lies 6 meV per atom above another structure of this formula, a measured one (COD 7209470) in space group Pnma."], "on_the_method": {"known_error": "In our tests on 19 crystals other than halides to which it gave over 6 eV, HSE06 missed the measured gap, mostly an edge of absorption, by 0.65 eV on average, and was usually too narrow."}}, "run_times": {"this_property": ["Our DFT code, HSE06 single point with band energies (20 atoms, 3×3×3 k-mesh, bands at 9 k-points): 3.5 min on 16 vCPUs (AMD EPYC)."]}}